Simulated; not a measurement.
{"formula": "Al2O3", "space_group": "R-3c", "property": "elastic stiffness", "method": {"name": "r²SCAN, from the stresses under strains of about 1% with the atoms relaxed, at 0 K", "program": "dft", "known_error": "In our tests of r²SCAN on semiconductors and insulators without moments, the bulk modulus was typically 6% from the measured one (167 crystals), and the shear modulus 4%, mostly too high (57)."}, "notes": ["The constants are the independent ones, in Voigt's notation, with x along a and y in the plane of a and b.", "The first three moduli are a polycrystal's, as Hill's means of Reuss's and Voigt's bounds, and they give the sound speeds and the Debye temperature. The hydrostatic bulk modulus is a single crystal's, in the limit of zero pressure. The minimum conductivity is Cahill's estimate of what vibrations alone would carry in the same solid fully disordered, at high temperature, and isn't the crystal's.", "An elastically stable crystal can still have unstable vibrations.", "The remaining notes are on the crystal's structure and ground state.", "The gap in r²SCAN is typically 20 to 30% too narrow, by our tests."], "structure": {"cell": {"a": 4.759, "c": 12.995}, "sites": [["Al", "12c", 0, 0, 0.1481], ["O", "18e", 0.3064, 0, 0.25]], "relaxed_in": "r²SCAN", "starting_structure": "a measured one from the Crystallography Open Database"}, "values": {"bulk_modulus_GPa": 256, "shear_modulus_GPa": 165, "young_modulus_GPa": 407, "poisson_ratio": 0.24, "elastically_stable": true, "elastic_constants_GPa": {"C11": 500, "C12": 163, "C13": 120, "C33": 505, "C44": 150, "C14": 21.7}, "density_g_per_cm3": 3.99, "hydrostatic_bulk_modulus_GPa": 256, "bulk_modulus_bounds_GPa": [256, 257], "shear_modulus_bounds_GPa": [163, 167], "universal_anisotropy_index": 0.14, "bulk_over_shear_modulus": 1.56, "young_moduli_along_x_y_z_GPa": [428, 428, 461], "linear_compressibilities_along_x_y_z_per_TPa": [1.26, 1.26, 1.39], "longitudinal_sound_speed_km_per_s": 10.9, "transverse_sound_speed_km_per_s": 6.43, "mean_sound_speed_km_per_s": 7.13, "debye_temperature_K": 1040, "minimum_lattice_thermal_conductivity_W_per_m_K": 3.2}, "measured": ["The measured bulk modulus is 254 GPa (quoted by Toher et al., arXiv:1611.05714, 2016).", "The measured isotropic shear modulus is 163.1 GPa (quoted by Toher et al., arXiv:1611.05714, 2016).", "The measured isotropic Young's modulus is 401.2 GPa, at room temperature, by a dynamic method, on a hot-pressed polycrystal (quoted by Wachtman et al., Journal of Research of the National Bureau of Standards Section A: Physics and Chemistry, 1960).", "The measured isotropic Poisson's ratio is 0.235 (quoted by Toher et al., arXiv:1611.05714, 2016).", "The measured hardness is 20 GPa, a Vickers hardness (quoted by Chen et al., arXiv:1102.4063, 2011).", "The measured longitudinal speed of sound is 10.85 km/s, from the elastic constants, on a single crystal (quoted by Kieffer, Reviews of Geophysics and Space Physics, 1979).", "The measured transverse speed of sound is 6.37 km/s, at room temperature, by ultrasonic interferometry, on a polycrystal (Anderson and Schreiber, 1965).", "The measured Debye temperature is 1035 K, from the low-temperature heat capacity, on synthetic sapphire (Fugate and Swenson, Journal of Applied Physics, 1969).", "The measured elastic constants are C₁₁ = 497.5 GPa, C₁₂ = 162.7 GPa, C₁₃ = 115.5 GPa, C₃₃ = 503.3 GPa and C₄₄ = 147.4 GPa, on a single crystal (quoted by Mayer et al., Micromachines, 2022).", "Crystals usually soften as they warm, so a modulus that is measured at room temperature tends to lie below the true one at 0 K.", "A hardness depends on the load, and on the sample's defects and grain size.", "Measured: C11 497.35 GPa (trigonal, single crystal, 300 K).", "Measured: C11 495 GPa (sapphire (corundum), 298 K).", "Measured: C12 163.97 GPa (trigonal, single crystal, 300 K).", "Measured: C13 115.5 GPa (sapphire, single crystal).", "Measured: C13 110.9 GPa (α).", "Measured: C33 498.1 GPa (single crystal, 300 K).", "Measured: C33 501 GPa (corundum, 298 K).", "Measured: C33 498 GPa (corundum, single crystal, 293 K, ultrasonic).", "Measured: C44 146 GPa (sapphire, 293 K).", "Measured: C44 147 GPa (sapphire, single crystal).", "Measured: C44 146.8 GPa (corundum, 298 K).", "Measured: Debye temperature 1010 K (sapphire).", "Measured: Debye temperature 1030 K (corundum, from elastic constants, from room-temperature mean sound velocity).", "Measured: Debye temperature 1030 K (hexagonal).", "Measured: Poisson's ratio 0.23.", "Measured: Poisson's ratio 0.22 (α).", "Measured: Poisson's ratio 0.25 (ruby).", "Measured: Young's modulus 380 GPa (FP fiber).", "Measured: Young's modulus 386 GPa (sapphire).", "Measured: bulk modulus 252 GPa (300 K, isothermal, isotropic average from single-crystal moduli).", "Measured: bulk modulus 254 GPa (corundum, polycrystal, 298 K).", "Measured: bulk modulus 253 GPa (corundum, adiabatic).", "Measured: density 3.96 g/cm³ (hexagonal close-packed oxygen (corundum)).", "Measured: density 3.99 g/cm³ (hexagonal, 298 K).", "Measured: density 4 g/cm³ (hexagonal).", "Measured: longitudinal speed of sound 10.845 km/s (corundum, polycrystal, 298 K, ultrasonic interferometry).", "Measured: longitudinal speed of sound 10.85 km/s (α-corundum structure, polycrystal, bulk density 3.974 g/cm3).", "Measured: longitudinal speed of sound 10.88 km/s (300 K, isotropic average from single-crystal moduli).", "Measured: shear modulus 163 GPa (trigonal, polycrystal, 293 K).", "Measured: shear modulus 159 GPa (α (corundum), ceramic, 99.9% pure).", "Measured: shear modulus 158 GPa (ceramic, 298 K, nominal 99.9% Al2O3, typical value).", "Measured: transverse speed of sound 6.37 km/s (corundum).", "Measured: transverse speed of sound 6229 m/s, or 6.229 km/s (ceramic, spark plasma sintered, about 99% dense, pulse-echo ultrasound)."], "ground_state": {"method": "r²SCAN", "program": "dft", "energy_above_hull_meV_per_atom": 0, "magnetic_order": "none"}, "run_times": {"this_property": ["r²SCAN relaxation in a fixed cell for the elastic constants, 4 runs (10 atoms, 6×6×6 k-mesh): from 5 s to 56 s (both of those: 5 steps) on 16 vCPUs (Intel Xeon), summing to 94 s."]}}